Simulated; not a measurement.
{"series": "Guests making the same hops into vacancies of amorphous Ru₅₀Zr₅₀: hop 4, between sites of Ru", "what_changes": "the guest", "about": "These values are gathered from the members' own records, and the series may have further members that aren't given here. A pair of members is compared in the methods that have both. The methods disagree on it if two put it in opposite orders, each by more than any stated margin, and it's otherwise too close to tell if one is within that margin. Signs are counted likewise. A percentage is null where the mean size is within the margin. Agreement between methods doesn't show that they're right.", "quantities": [{"quantity": "the energy of putting the guest on that site, against both elements, in eV", "methods_and_checks": ["Plane-wave PAW DFT, on paths that a learned potential proposed, in cells of 100 to 120 atoms that learned potentials quenched. The other methods are single points on them, and PBEsol's and RPBE's are scaled to their own volumes. This missed its check. In 14 cases in glasses of metals alone, changes between guests in the main method's mean activation over the host's own atom were set against those in measured activation energies of diffusion (Hahn et al., 1987; Dörner and Mehrer, 1991; Sharma et al., 1994; Faupel et al., 2003). They were off by a mean of 0.28 eV, or 99% of their measured size, and 3 of the 6 over 0.3 eV had the right sign. No barrier, binding, substitution energy or vacancy's energy was checked by itself. Sites differ, and one guest's barriers in one host scatter by a median 60% of their mean."], "members": [{"member": "Li", "r²SCAN": 1.5, "PBEsol": 1.38, "RPBE": 1.35}, {"member": "Be", "r²SCAN": 0.68, "PBEsol": 0.62, "RPBE": 0.63}, {"member": "B", "r²SCAN": 0.58, "PBEsol": 0.55, "RPBE": 0.61}, {"member": "Na", "r²SCAN": 3.23, "PBEsol": 3.16, "RPBE": 3.15}, {"member": "Mg", "r²SCAN": 1.52, "PBEsol": 1.43, "RPBE": 1.4}, {"member": "Al", "r²SCAN": -0.09, "PBEsol": -0.1, "RPBE": -0.09}, {"member": "Si", "r²SCAN": -0.87, "PBEsol": -1.02, "RPBE": -0.79}, {"member": "P", "r²SCAN": -1.48, "RPBE": -1.21}, {"member": "K", "r²SCAN": 5.39, "PBEsol": 5.13, "RPBE": 5.44}, {"member": "Ti", "r²SCAN": 1.07, "PBEsol": 0.97, "RPBE": 0.98}, {"member": "V", "r²SCAN": 1.25, "PBEsol": 1.21, "RPBE": 1.15}, {"member": "Cr"}, {"member": "Mn"}, {"member": "Fe"}, {"member": "Co"}, {"member": "Ni"}, {"member": "Cu", "r²SCAN": 0.58, "PBEsol": 0.46, "RPBE": 0.51}, {"member": "Zn", "r²SCAN": 0.35, "RPBE": 0.39}, {"member": "Ga", "r²SCAN": -0.36, "PBEsol": -0.41, "RPBE": -0.24}, {"member": "Ge", "r²SCAN": -0.7, "PBEsol": -0.82, "RPBE": -0.56}, {"member": "Y", "r²SCAN": 2.63, "PBEsol": 2.34, "RPBE": 2.43}, {"member": "Zr", "r²SCAN": 1.76, "PBEsol": 1.58, "RPBE": 1.59}, {"member": "Nb", "r²SCAN": 1.58, "PBEsol": 1.5, "RPBE": 1.44}, {"member": "Mo", "PBEsol": 1.4, "RPBE": 1.41}, {"member": "Rh", "r²SCAN": -0.7, "PBEsol": -0.69, "RPBE": -0.65}, {"member": "Pd", "r²SCAN": -0.39, "PBEsol": -0.5, "RPBE": -0.39}, {"member": "Ag", "r²SCAN": 1.09, "PBEsol": 0.86}, {"member": "In", "r²SCAN": 0.72, "PBEsol": 0.67, "RPBE": 0.91}, {"member": "Sn", "r²SCAN": 0.13, "PBEsol": 0.09, "RPBE": 0.27}, {"member": "Sb", "r²SCAN": -0.22, "PBEsol": -0.27, "RPBE": -0.05}, {"member": "La", "r²SCAN": 2.98, "PBEsol": 2.69, "RPBE": 2.86}, {"member": "Hf", "r²SCAN": 1.61, "PBEsol": 1.45, "RPBE": 1.48}, {"member": "W", "r²SCAN": 1.51, "PBEsol": 1.23, "RPBE": 1.34}, {"member": "Re", "r²SCAN": 0.94, "PBEsol": 0.86, "RPBE": 0.87}, {"member": "Ir", "r²SCAN": -1.02, "PBEsol": -0.93, "RPBE": -0.92}, {"member": "Pt", "r²SCAN": -1.31, "PBEsol": -1.26, "RPBE": -1.18}, {"member": "Au", "r²SCAN": -0.12, "PBEsol": -0.23, "RPBE": -0.06}, {"member": "Bi", "r²SCAN": 1.02, "PBEsol": 0.91, "RPBE": 1.16}]}, {"quantity": "the guest's binding to the vacancy, positive where they attract, in eV", "methods_and_checks": ["Plane-wave PAW DFT, on paths that a learned potential proposed, in cells of 100 to 120 atoms that learned potentials quenched. The other methods are single points on them, and PBEsol's and RPBE's are scaled to their own volumes. This missed its check. In 14 cases in glasses of metals alone, changes between guests in the main method's mean activation over the host's own atom were set against those in measured activation energies of diffusion (Hahn et al., 1987; Dörner and Mehrer, 1991; Sharma et al., 1994; Faupel et al., 2003). They were off by a mean of 0.28 eV, or 99% of their measured size, and 3 of the 6 over 0.3 eV had the right sign. No barrier, binding, substitution energy or vacancy's energy was checked by itself. Sites differ, and one guest's barriers in one host scatter by a median 60% of their mean."], "members": [{"member": "Li", "r²SCAN": -0.14, "PBEsol": -0.15, "RPBE": -0.13}, {"member": "Be", "r²SCAN": -0.06, "PBEsol": -0.05, "RPBE": -0.04}, {"member": "B", "note": "Beside the vacancy the guest led to an arrangement that is lower for the host's own atom too, and that gain would count as binding."}, {"member": "Na", "r²SCAN": -0.02, "PBEsol": -0.02, "RPBE": 0.04}, {"member": "Mg", "PBEsol": -0.28, "RPBE": -0.26}, {"member": "Al", "PBEsol": -0.21, "RPBE": -0.16}, {"member": "Si", "r²SCAN": 0.08, "RPBE": 0.09}, {"member": "P", "r²SCAN": 0.37, "PBEsol": 0.32, "RPBE": 0.37}, {"member": "K", "r²SCAN": 0.53, "PBEsol": 0.45, "RPBE": 0.61}, {"member": "Ti", "note": "Its record lists a doubt.", "r²SCAN": -0.25, "PBEsol": -0.21, "RPBE": -0.23}, {"member": "V", "note": "Its record lists a doubt.", "r²SCAN": -0.01, "PBEsol": 0.0, "RPBE": -0.01}, {"member": "Cr"}, {"member": "Mn"}, {"member": "Fe"}, {"member": "Co"}, {"member": "Ni"}, {"member": "Cu", "r²SCAN": -0.1, "PBEsol": -0.09, "RPBE": -0.09}, {"member": "Zn", "r²SCAN": -0.15, "PBEsol": -0.14, "RPBE": -0.14}, {"member": "Ga", "r²SCAN": -0.13, "PBEsol": -0.13, "RPBE": -0.11}, {"member": "Ge", "r²SCAN": 0.12, "PBEsol": 0.04, "RPBE": 0.1}, {"member": "Y", "note": "Its record lists a doubt.", "r²SCAN": -0.34}, {"member": "Zr", "r²SCAN": -0.23, "PBEsol": -0.2, "RPBE": -0.22}, {"member": "Nb", "note": "Its record lists a doubt.", "PBEsol": -0.14, "RPBE": -0.15}, {"member": "Mo", "note": "Its record lists a doubt."}, {"member": "Rh", "r²SCAN": -0.01, "PBEsol": -0.02, "RPBE": -0.01}, {"member": "Pd", "r²SCAN": -0.06, "PBEsol": -0.06, "RPBE": -0.04}, {"member": "Ag", "r²SCAN": -0.11, "PBEsol": -0.1, "RPBE": -0.08}, {"member": "In", "r²SCAN": -0.11, "PBEsol": -0.12, "RPBE": -0.08}, {"member": "Sn", "r²SCAN": -0.06, "PBEsol": -0.09}, {"member": "Sb", "r²SCAN": -0.04, "PBEsol": -0.06, "RPBE": -0.01}, {"member": "La", "note": "The guest's places with and without the vacancy are 2.0 Å apart, so the difference between two sites would count as binding."}, {"member": "Hf", "note": "Its record lists a doubt.", "r²SCAN": -0.32, "PBEsol": -0.28}, {"member": "W", "note": "Its record lists a doubt.", "r²SCAN": -0.4, "PBEsol": -0.51, "RPBE": -0.37}, {"member": "Re", "r²SCAN": -0.08, "PBEsol": -0.07, "RPBE": -0.07}, {"member": "Ir", "r²SCAN": -0.01, "RPBE": -0.01}, {"member": "Pt", "PBEsol": 0.0, "RPBE": 0.04}, {"member": "Au", "r²SCAN": 0.01, "PBEsol": -0.02}, {"member": "Bi", "r²SCAN": 0.09, "PBEsol": 0.05, "RPBE": 0.12}]}, {"quantity": "the hop's barrier, in eV", "methods_and_checks": ["Plane-wave PAW DFT, on paths that a learned potential proposed, in cells of 100 to 120 atoms that learned potentials quenched. The other methods are single points on them, and PBEsol's and RPBE's are scaled to their own volumes. This missed its check. In 14 cases in glasses of metals alone, changes between guests in the main method's mean activation over the host's own atom were set against those in measured activation energies of diffusion (Hahn et al., 1987; Dörner and Mehrer, 1991; Sharma et al., 1994; Faupel et al., 2003). They were off by a mean of 0.28 eV, or 99% of their measured size, and 3 of the 6 over 0.3 eV had the right sign. No barrier, binding, substitution energy or vacancy's energy was checked by itself. Sites differ, and one guest's barriers in one host scatter by a median 60% of their mean."], "members": [{"member": "Li", "PBEsol": 1.01, "RPBE": 0.96}, {"member": "Be", "r²SCAN": 2.05, "PBEsol": 1.96, "RPBE": 1.87}, {"member": "B", "note": "Its record lists a doubt.", "r²SCAN": 1.43, "PBEsol": 1.52, "RPBE": 1.4}, {"member": "Na", "note": "From both sites the guest relaxed to within 1 Å of one place, so it makes no hop between them."}, {"member": "Mg", "RPBE": 0.87}, {"member": "Al", "r²SCAN": 1.97, "PBEsol": 1.79, "RPBE": 1.77}, {"member": "Si", "r²SCAN": 2.21, "RPBE": 2.0}, {"member": "P", "r²SCAN": 1.5, "PBEsol": 1.51, "RPBE": 1.35}, {"member": "K", "note": "From both sites the guest relaxed to within 1 Å of one place, so it makes no hop between them."}, {"member": "Ti", "note": "Its record lists a doubt.", "PBEsol": 1.99, "RPBE": 2.03}, {"member": "V", "note": "Its record lists a doubt.", "r²SCAN": 1.86, "PBEsol": 2.12, "RPBE": 1.95}, {"member": "Cr"}, {"member": "Mn"}, {"member": "Fe"}, {"member": "Co"}, {"member": "Ni"}, {"member": "Cu", "r²SCAN": 1.48, "PBEsol": 1.46, "RPBE": 1.3}, {"member": "Zn", "r²SCAN": 1.56, "PBEsol": 1.5, "RPBE": 1.34}, {"member": "Ga", "r²SCAN": 1.75, "PBEsol": 1.67, "RPBE": 1.53}, {"member": "Ge", "r²SCAN": 1.85, "PBEsol": 1.75, "RPBE": 1.64}, {"member": "Y", "note": "Its record lists a doubt.", "r²SCAN": 0.21, "PBEsol": 0.2}, {"member": "Zr", "PBEsol": 0.91, "RPBE": 0.95}, {"member": "Nb", "note": "Its record lists a doubt.", "r²SCAN": 1.52, "PBEsol": 1.41, "RPBE": 1.45}, {"member": "Mo", "note": "Its record lists a doubt.", "r²SCAN": 1.62, "PBEsol": 1.59, "RPBE": 1.53}, {"member": "Ru", "r²SCAN": 1.46, "PBEsol": 1.49, "RPBE": 1.38}, {"member": "Rh", "r²SCAN": 1.32, "PBEsol": 1.35, "RPBE": 1.23}, {"member": "Pd", "r²SCAN": 1.14, "PBEsol": 1.18, "RPBE": 1.04}, {"member": "Ag", "PBEsol": 1.04, "RPBE": 0.87}, {"member": "In", "r²SCAN": 1.11, "PBEsol": 1.07, "RPBE": 0.95}, {"member": "Sn", "r²SCAN": 1.3, "PBEsol": 1.23, "RPBE": 1.13}, {"member": "Sb", "r²SCAN": 1.3, "PBEsol": 1.25, "RPBE": 1.14}, {"member": "La", "note": "Its record lists a doubt.", "r²SCAN": 0.28, "PBEsol": 0.34, "RPBE": 0.39}, {"member": "Hf", "note": "Its record lists a doubt.", "r²SCAN": 0.87, "PBEsol": 0.8, "RPBE": 0.81}, {"member": "W", "note": "Its record lists a doubt.", "r²SCAN": 1.93, "PBEsol": 1.82, "RPBE": 1.84}, {"member": "Re", "r²SCAN": 1.83, "PBEsol": 1.84, "RPBE": 1.74}, {"member": "Ir", "r²SCAN": 1.64, "PBEsol": 1.64, "RPBE": 1.52}, {"member": "Pt", "r²SCAN": 1.41, "PBEsol": 1.41, "RPBE": 1.27}, {"member": "Au", "r²SCAN": 1.17, "PBEsol": 1.19, "RPBE": 1.02}, {"member": "Bi", "PBEsol": 0.82, "RPBE": 0.74}]}, {"quantity": "the energy of forming the vacancy beside the guest and making the hop, over that for the host's own atom, in eV", "methods_and_checks": ["Plane-wave PAW DFT, on paths that a learned potential proposed, in cells of 100 to 120 atoms that learned potentials quenched. The other methods are single points on them, and PBEsol's and RPBE's are scaled to their own volumes. This missed its check. In 14 cases in glasses of metals alone, changes between guests in the main method's mean activation over the host's own atom were set against those in measured activation energies of diffusion (Hahn et al., 1987; Dörner and Mehrer, 1991; Sharma et al., 1994; Faupel et al., 2003). They were off by a mean of 0.28 eV, or 99% of their measured size, and 3 of the 6 over 0.3 eV had the right sign. No barrier, binding, substitution energy or vacancy's energy was checked by itself. Sites differ, and one guest's barriers in one host scatter by a median 60% of their mean."], "members": [{"member": "Li", "PBEsol": -0.33}, {"member": "Be", "r²SCAN": 0.65, "PBEsol": 0.51, "RPBE": 0.54}, {"member": "B", "note": "Beside the vacancy the guest led to an arrangement that is lower for the host's own atom too, and that gain would count as binding."}, {"member": "Na", "note": "From both sites the guest relaxed to within 1 Å of one place, so it makes no hop between them."}, {"member": "Mg", "PBEsol": -0.31, "RPBE": -0.25}, {"member": "Al", "r²SCAN": 0.69, "PBEsol": 0.51, "RPBE": 0.55}, {"member": "Si", "r²SCAN": 0.67, "PBEsol": 0.59, "RPBE": 0.53}, {"member": "P", "r²SCAN": -0.33, "PBEsol": -0.31, "RPBE": -0.41}, {"member": "K", "note": "From both sites the guest relaxed to within 1 Å of one place, so it makes no hop between them."}, {"member": "Ti", "note": "Its record lists a doubt.", "PBEsol": 0.71, "RPBE": 0.87}, {"member": "V", "note": "Its record lists a doubt.", "r²SCAN": 0.41, "PBEsol": 0.63, "RPBE": 0.58}, {"member": "Cr"}, {"member": "Mn"}, {"member": "Fe"}, {"member": "Co"}, {"member": "Ni"}, {"member": "Cu", "r²SCAN": 0.12, "PBEsol": 0.05, "RPBE": 0.01}, {"member": "Zn", "r²SCAN": 0.25, "PBEsol": 0.14, "RPBE": 0.09}, {"member": "Ga", "r²SCAN": 0.42, "PBEsol": 0.3, "RPBE": 0.26}, {"member": "Ge", "r²SCAN": 0.27, "PBEsol": 0.22, "RPBE": 0.16}, {"member": "Y", "note": "Its record lists a doubt.", "r²SCAN": -0.91, "PBEsol": -1.0, "RPBE": -0.91}, {"member": "Zr", "PBEsol": -0.38, "RPBE": -0.21}, {"member": "Nb", "note": "Its record lists a doubt.", "r²SCAN": 0.23, "PBEsol": 0.05, "RPBE": 0.22}, {"member": "Mo", "note": "Its record lists a doubt.", "PBEsol": 0.12}, {"member": "Rh", "r²SCAN": -0.12, "PBEsol": -0.12, "RPBE": -0.14}, {"member": "Pd", "r²SCAN": -0.25, "PBEsol": -0.26}, {"member": "Ag", "r²SCAN": -0.36, "PBEsol": -0.35, "RPBE": -0.43}, {"member": "In", "r²SCAN": -0.23, "PBEsol": -0.3, "RPBE": -0.35}, {"member": "Sn", "r²SCAN": -0.1, "RPBE": -0.22}, {"member": "Sb", "r²SCAN": -0.13, "RPBE": -0.23}, {"member": "La", "note": "The guest's places with and without the vacancy are 2.0 Å apart, so the difference between two sites would count as binding."}, {"member": "Hf", "note": "Its record lists a doubt.", "r²SCAN": -0.28, "PBEsol": -0.42, "RPBE": -0.28}, {"member": "W", "note": "Its record lists a doubt.", "r²SCAN": 0.87, "PBEsol": 0.84, "RPBE": 0.83}, {"member": "Re", "r²SCAN": 0.44, "PBEsol": 0.41, "RPBE": 0.43}, {"member": "Ir", "RPBE": 0.15}, {"member": "Pt", "r²SCAN": -0.08, "PBEsol": -0.08, "RPBE": -0.15}, {"member": "Au", "r²SCAN": -0.3, "RPBE": -0.39}, {"member": "Bi", "r²SCAN": -0.65, "PBEsol": -0.73, "RPBE": -0.75}]}]}